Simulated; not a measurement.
{"formula": "Ti4Ir3Cu", "space_group": "Fmmm", "property": "optical response and colour of a metal", "method": {"name": "r²SCAN", "program": "dft", "known_error": "In our tests on 21 metals, its reflectance near 633 nm missed the measured one by 4 percentage points in the median, but by 19 to 28 in copper, TiN and AuAl₂, and in an earlier test by 38 in VN."}, "notes": ["The spectrum is that of independent particles, without local fields or spin–orbit coupling. The free electrons' damping isn't calculated, but taken as 0.1 eV. The transitions between bands are smeared by 0.1 eV, and their lifetimes, which would smooth peaks and dips, are left out.", "A reflectance is a flat surface's at normal incidence, and the colour is that of its mirror reflection in daylight. They and ε are means over polarisations. The film is free-standing and has that mean ε, and the sunlight is AM1.5G. The sphere is far smaller than the wavelength, and a value for a range is a mean over photon energy. The dip is the lowest clear local minimum from 390 to 750 nm, and its place is only rough.", "The lowest plasmon is taken as the first energy at which ε₁ rises through zero with an ε₂ under 2, or under 5 if that zero is sharp. The strongest peak of energy loss can lie far higher. Over 8 eV ε₁ often grazes zero, so the plasmon can be many eV wide, and another zero could have counted. Its energy hasn't been tested against measurement."], "structure": {"cell": {"a": 5.934, "b": 6.73, "c": 11.777}, "sites": [["Ti", "16j", 0.25, 0.25, 0.1243], ["Ir", "4a", 0, 0, 0], ["Ir", "8i", 0, 0, 0.255], ["Cu", "4b", 0, 0, 0.5]], "relaxed_in": "r²SCAN", "starting_structure": "a calculated one from the Alexandria database"}, "values": {"unscreened_plasma_energy_of_free_electrons_eV": 3.96, "least_unscreened_plasma_energy_over_polarisations_eV": 3.24, "polarisation_of_plasmon_and_onset": "along b", "lowest_plasmon_eV": 14.09, "interband_onset_eV": null, "reflectance_percent": {"450 nm": 46, "550 nm": 48, "633 nm": 53, "650 nm": 54}, "permittivity_at_633_nm": {"ε1": 1.5, "ε2": 18}, "dip_in_reflectance": {"wavelength_nm": 480, "reflectance_percent": 44}, "interband_ε2": {"0.5 eV": 62, "0.75 eV": 54, "1 eV": 46, "1.25 eV": 36, "1.5 eV": 27, "2 eV": 18, "3 eV": 19, "5 eV": 14}, "colour_CIELAB": {"L*": 75, "a*": 4, "b*": 3, "C*": 5}, "sunlight_absorbed_by_an_opaque_piece_percent": 42, "daylight_through_a_10_nm_film_percent": 26, "width_of_hyperbolic_range_eV": 0.0, "absorption_of_a_small_sphere_in_water_um2_per_um3": {"400 to 700 nm": 12, "700 to 1350 nm": 4.5}, "mean_interband_ε2_from_800_to_2500_nm": 44}, "ground_state": {"method": "r²SCAN", "program": "dft", "energy_above_hull_meV_per_atom": 20, "magnetic_order": "none"}, "notes_on_the_results": {"notes": ["The free electrons' plasma energy is 3.96 eV (3.8 along a, 4.7 along b and 3.2 along c). The plasmon is given for light polarised along b, where the crystal conducts best. That polarisation's ε₁ first rises through zero at 2.25 eV, but with an ε₂ of 10 that is too damped to count as a plasmon. The lowest zero that is sharp, or has little loss, is the plasmon at 14.09 eV.", "Up to 8 eV, the mean ε₂ of the transitions between bands has a local peak of 21 at 3.7 eV. For light polarised along b, the ε₂ of the transitions between bands is already over 1 at 0.3 eV, the lowest energy that is looked at, so no onset is given. A clear window, in which it stays under 1 just above the plasmon, is looked for only where the plasmon lies under 5 eV.", "At 633 nm, by axis, ε is 8.7 + 21i along a, −5.3 + 14i along b and 0.98 + 20i along c. Depending on the polarisation, it reflects 50% along a, 57% along b and 52% along c, a contrast of 7 points.", "Between 0.5 and 5 eV, a small sphere of it in water absorbs with its most prominent peak at 2.29 eV, where its cross-section for each volume is 14 μm² per μm³ and ε is 0.73 + 10i for the polarisation that absorbs most. By 5 eV that cross-section has risen further, to 38. The sphere's plasmon needs ε₁ near −3.5 and a small ε₂.", "From 0.63 eV to 2.25 eV, ε₁ is negative for one polarisation and positive for another, and that is the widest of several such stretches. But to count as hyperbolic it has to be larger in size than ε₂ in both, and no such range is 0.05 eV wide. Within that stretch it comes nearest at 1.93 eV, where ε is 7.9 + 20i along a, −5.7 + 15i along b and 0.55 + 20i along c."]}, "run_times": {"this_property": ["r²SCAN single point with independent-particle optics (8 atoms, 512 k-points, 133 bands, k·p interpolation between the k-points): 2.7 min on 4 vCPUs (AMD EPYC)."]}}